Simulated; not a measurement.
{"formula": "Cu2HgSiTeS3", "space_group": "Cm", "property": "point defect", "of": {"defect": "Hg vacancy"}, "method": {"name": "r²SCAN supercell at one k-point, searched from several starting structures in PBEsol, corrected for its size, and set against HSE06's band edges", "program": "VASP 6.6.1, with our DFT code for the band edges and the permittivity, and pydefect 0.10.1 for the correction"}, "notes": ["Charges from +2 to −2 were calculated, in a supercell of 48 atoms whose images lie 10.3 Å apart. There, at one mean-value k-point, away from Γ, VASP relaxed 25 defect structures with PBEsol, and then, with r²SCAN, the best at each charge that the defect held. A relaxation stops, often at its first step in the second functional, once it is predicted to gain under 4 meV more in the first or 8 meV in the second, and that gain is counted. One that runs out of steps may have up to 50 meV left. The size correction (after Kumagai and Oba) uses a static permittivity of 12 to 21 by axis.", "Only the nearest neighbours are listed, so longer bonds may be left out.", "The remaining notes are on the crystal's structure and ground state.", "r²SCAN puts Cu's and Ag's filled d levels too high, so such a compound's gap is typically 0.6 to 1.1 eV too narrow, and can close."], "caution": "Some of these results are doubtful; see the notes after them.", "structure": {"cell": {"a": 8.026, "b": 7.975, "c": 6.559, "beta": 125.86}, "sites": [["Cu", "4b", 0, 0.2242, 0], ["Hg", "2a", 0.4974, 0, 0.4831], ["Si", "2a", 0.9566, 0, 0.454], ["Te", "2a", 0.341, 0, 0.7563], ["S", "2a", 0.8876, 0, 0.7272], ["S", "4b", 0.348, 0.2834, 0.2122]], "relaxed_in": "r²SCAN", "starting_structure": "a calculated one from the Open Quantum Materials Database"}, "values": {"host_band_gap_eV": 1.21, "stable_charges": [-1, -2], "further_charges_may_be_stable": true, "transition_levels": [{"charges": "-1/-2", "above_valence_band_eV": null, "below_conduction_band_eV": null}], "formation_energy_with_fermi_level_at_valence_band_top_eV": {"-1": null, "-2": 1.72}, "formation_energy_with_fermi_level_in_mid_gap_eV": 0.51, "growth_for_these_energies": {"favours_the_defect": "most", "chemical_potentials_from_elements_at_0_K_eV": {"Hg": -0.22}, "in_equilibrium_with": ["the phases into which the crystal would decompose, in its place", "solid Cu₄Si from our own calculations", "solid HgTe from the Materials Project", "solid SiS₂ from the Materials Project", "solid Cu₅Si₂S₇ (structure by analogy)", "solid Cu₃SiTe₄ from Alexandria"]}, "opposite_growth": {"chemical_potentials_from_elements_at_0_K_eV": {"Hg": 0.0}, "in_equilibrium_with": ["the phases into which the crystal would decompose, in its place", "elemental Hg"], "adds_to_formation_energy_eV": 0.22}}, "ground_state": {"method": "r²SCAN", "program": "our DFT code", "energy_above_hull_meV_per_atom": 91, "magnetic_order": "none"}, "notes_on_the_results": {"notes": ["Aligned by the mean electrostatic potential, HSE06's valence-band top lies 0.58 eV below r²SCAN's, and its conduction-band bottom 0.11 eV above r²SCAN's, whose gap is 0.52 eV with the supercell's settings. These values leave out spin–orbit coupling, which hardly changes the ground state's gap. Unless it is said below, a deep level stays put while those edges move, so its depth changes by that edge's shift.", "The level (−1/−2) isn't settled: at a charge of −1, the search for a trapped hole found only one that has at most a quarter of its orbital on any one atom, and whose depth this method can't give. Such a carrier can still be a small polaron that one atom shares with its neighbours. By r²SCAN or r²SCAN+rVV10, with the self-interaction taken out, most that we examined had over two thirds of their orbital on seven atoms. It isn't known whether the defect can turn positive.", "At a charge of −2, its 3 nearest S (at first 2.55 to 2.68 Å away) move about 0.05 Å inwards, and its nearest Te (at first 2.72 Å away) moves about 0.5 Å inwards.", "At a charge of +2 it or the atoms near it can rearrange, but the best such structure that was found misses being stable by 0.16 eV where it comes nearest: one Te atom nearby moves 3.0 Å, into the empty site, and then has 3 S at 2.50 to 2.71 Å.", "These energies put the crystal 91 meV per atom above its competing phases of other formulas, so it is taken as level with them, which narrows the chemical potentials' range or fixes them.", "At a charge of +2 and 0 at least one starting structure didn't settle, or rearranged the whole cell, and is left out. At a charge of 0 or above, the vacancy's holes can bond the anions around it in many ways. So further starting structures brought those anions together, or moved one towards the empty site. The most promising new structures, if any, were also relaxed in r²SCAN, and count where it finds them clearly lower. A still lower one isn't ruled out.", "These further numbers aren't settled. A state at a charge of −1 isn't counted, since a carrier might trap itself more deeply. If it is counted, then by r²SCAN's own states, at +2, +1, 0, −1 and −2, (0/−1) lies 0.07 eV inside the valence band, and (−1/−2) lies 0.24 eV above the valence-band top. A carrier in a wide orbital is counted from its band edge there, and moves with it from r²SCAN to HSE06. The energy of a hole in a wide orbital depends on the cell. At its one k-point, the perfect crystal's highest filled level lies 0.14 eV below the valence-band top. At a charge of −1 the search for a trapped hole found one that is bound by 0.52 eV, but only 18% of it lies on its leading atom. The distortion that traps the hole costs 0.14 eV, so that its light would peak at 0.55 eV.", "Whether a charge more positive than −1 is stable isn't known, since that turns on an energy that this method can't give.", "These numbers aren't settled, and are only for information. With the Fermi level at the valence-band top, the formation energy came out at 1.64 eV at a charge of +2, 2.10 eV at +1, 1.49 eV or less at 0 and 1.53 eV or less at −1. A bound isn't a run's energy, but that of the next charge with a weakly bound carrier added.", "With the Fermi level less than 0.35 eV below the conduction-band bottom its energy is below zero, so it would form until it had pushed the Fermi level back. No growth is in equilibrium with so unstable a crystal. Its own atoms' chemical potentials are on average 0.09 eV higher than those that are used, and one element's may be many times that, which would shift the formation energies, but not the levels."], "on_the_method": {"known_error": "This sort of defect wasn't checked systematically, but donors' levels deeper than 0.1 eV were 0.4 eV from measured ones on average, and anion vacancies' 0.6 eV; formation energies were 0.5 eV off for Schottky and Frenkel pairs, nearly all in halides, and a like calculation of neutral oxygen vacancies was 0.8 eV off."}}, "run_times": {"this_property": ["Our DFT code, r²SCAN single point (8 atoms, 60 k-points): 6 s on 4 vCPUs (AMD EPYC 9R45).", "Our DFT code, HSE06 single point with band energies (8 atoms, 80 k-points, bands at 2 k-points): 82 s on 16 vCPUs (Intel Xeon).", "Our DFT code, r²SCAN single point with band energies (8 atoms, 5×5×5 k-mesh, bands at 4 k-points): 12 s on 4 vCPUs (Intel Xeon).", "Our DFT code, r²SCAN DFPT Γ-point phonons, permittivity and Born charges with their ground state (8 atoms, 245 k-points, further k-points of its own for the field's response): 90 s on 16 vCPUs (AMD EPYC).", "pydefect, finite-size charge corrections, 25 runs: 2 to 3 s each on 4 vCPUs, summing to 54 s.", "Its runs, timed or not, include those on the perfect crystal, and any on an element, but not those behind its hull of competing phases."]}}